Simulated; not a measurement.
{"formula": "MnAu4Sn", "space_group": "P4/mmm", "property": "altermagnetism and spin splitting", "method": {"name": "r²SCAN", "program": "dft", "known_error": "Its classing of a given order agreed with a second analysis for all 137 antiferromagnets in our tests, so it is as sure as the calculated order and structure."}, "notes": ["The values leave out spin–orbit coupling.", "The remaining notes are on the crystal's structure and ground state.", "r²SCAN can give a metal moments that are too large, or that the real one lacks, and can choose the wrong order."], "values": {"is_altermagnet": false, "largest_spin_moment_within_a_sphere_μB": 4.27}, "structure": {"cell": {"a": 3.591, "c": 8.58}, "sites": [["Mn", "1a", 0, 0, 0], ["Au", "2g", 0, 0, 0.3228], ["Au", "2h", 0.5, 0.5, 0.1583], ["Sn", "1d", 0.5, 0.5, 0.5]], "relaxed_in": "r²SCAN", "starting_structure": "a calculated one from the Alexandria database"}, "ground_state": {"method": "r²SCAN", "program": "dft", "energy_above_hull_meV_per_atom": 59, "magnetic_order": "antiferromagnetic"}, "notes_on_the_results": {"notes": ["In the calculated order, spins are parallel out to 8.03 Å, and opposed in all of the Mn–Mn pairs at 8.58 Å and in all at 9.30 Å. The real crystal's pattern can be another.", "It isn't an altermagnet, since a translation takes one spin's atoms to the other's, which makes the two spins' bands the same at every k-point. None of the orders that were searched is one."]}}